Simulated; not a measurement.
{"material": "amorphous Al₇₈Ta₂₂ oxide", "family": "amorphous high-κ oxides", "design": {"base": "Al", "second": "Ta", "second_percent": 22, "third": null, "third_percent": 0, "fourth": null, "fourth_percent": 0, "nitrogen": 0}, "nominal_atomic_percent": {"Al": 28.68, "O": 63.24, "Ta": 8.09}, "method": "One cell of this glass, which learned potentials quenched from the melt and DFT then relaxed. One cell's values scatter about the glass's. Springs kept the hot anions from pairing. So fast a quench leaves more disorder than a real glass has, and the composition may really crystallise or unmix. VASP then calculated the cells in r²SCAN+rVV10 at one k-point, without spin. A cell counts as relaxed if no force is over 0.15 eV/Å. A learned potential proposes how the ions follow a strain or a field, and directions in which it slides are pinned. That can leave one cell's modulus a fifth too high. The moduli are Voigt's averages, an upper bound. Neighbours are counted within 1.32 times the cation's usual distance to its three nearest anions, and their means are over the cations. The mean bond length averages each kind of bond's median. The formation energy is from the elements' crystals and molecules, whose runs had their own cutoff and k-meshes, with no correction. The electrons' responses are plain r²SCAN's. The spectrum is of independent electrons on a finer mesh, with the empty bands raised by HSE06's shift. Tauc's line is fitted where α is 30,000 to 200,000 per cm, and no gap is given where it ends well below the cells' lowest transitions. The index is at 633 nm, from ε∞ in a finite field, with that spectrum's dispersion.", "check_against_measurements": {"summary": "Against measurements on dense films and bulk glasses of oxides and oxynitrides, this method's mean error, and its root-mean-square error in a change, were: density 1% low and 5% (45 cases); Young's modulus 18% low and 21% (29 cases); index 1% high and 3% (34 cases); dielectric constant κ 3% low and 37% (76 cases); Tauc gap 13% low and 23% (31 cases, and 1 with no value). Over amorphous materials of all sorts, they were 1% high and 2% for 50 bond lengths, and 1% high and 13% for 53 coordination numbers. No formation energy or thermal conductivity was compared.", "properties": {"density": {"bar": "met", "least_change_taken_as_resolved": "12%"}, "Young's modulus": {"bar": "missed, with an error in a change of 21% (23% among films), against a bar of 11% and 64% for predicting no change", "least_change_taken_as_resolved": "26%"}, "refractive index": {"bar": "missed, with an error in a change of 4.1% among films, against a bar of 3.5% and 19% for predicting no change", "least_change_taken_as_resolved": "7%"}, "dielectric constant κ": {"bar": "missed, with an error in a change of 37% (45% among films), against a bar of 15% and 90% for predicting no change", "least_change_taken_as_resolved": "57%"}, "Tauc gap": {"bar": "missed, with an error in a change of 23%, against a bar of 9% and 39% for predicting no change", "least_change_taken_as_resolved": "26%"}, "mean bond length": {"bar": "missed, with an error in a change of 2.7% among films, against a bar of 2% and 22% for predicting no change", "least_change_taken_as_resolved": "4%"}, "mean coordination number": {"bar": "missed, with an error in a change of 13% (15% among films), against a bar of 10% and 69% for predicting no change", "least_change_taken_as_resolved": "17%"}}}, "atoms_in_the_cell": {"Al": 28, "O": 62, "Ta": 8}, "density_g_per_cm3": 4.716, "youngs_modulus_gpa": 145.651, "mean_coordination": 4.833, "mean_bond_length_angstrom": 1.862, "formation_energy_ev_per_atom": -3.188, "bulk_modulus_gpa": 98.814, "shear_modulus_gpa": 58.059, "failures": [], "structure_from_the_learned_potential": {"cubic_cell_side_angstrom": 10.396, "positions_angstrom": {"Al": [[8.449, 4.639, 2.745], [3.131, 4.198, 8.707], [5.323, 8.898, 8.51], [7.88, 9.503, 0.835], [8.945, 1.659, 9.353], [6.813, 0.811, 7.225], [1.067, 1.56, 7.538], [5.018, 10.181, 0.406], [3.969, 2.813, 0.374], [5.438, 2.685, 5.181], [7.488, 3.872, 6.531], [6.048, 2.157, 2.083], [5.348, 5.883, 7.381], [2.287, 9.415, 9.035], [3.881, 1.307, 7.736], [5.174, 6.056, 10.237], [1.519, 5.997, 3.919], [0.856, 1.274, 0.523], [3.902, 4.569, 2.931], [7.799, 4.752, 9.261], [8.352, 9.141, 8.42], [3.071, 3.797, 5.969], [1.321, 3.201, 2.301], [7.309, 0.411, 3.861], [8.779, 1.725, 1.948], [8.348, 6.813, 0.425], [6.007, 5.607, 4.36], [0.838, 8.85, 1.295]], "O": [[9.144, 6.011, 1.85], [5.964, 1.668, 3.833], [6.885, 5.707, 0.06], [10.271, 2.629, 1.46], [2.37, 10.221, 4.737], [6.909, 10.395, 5.653], [7.632, 3.157, 2.102], [9.202, 3.786, 6.507], [4.321, 4.516, 10.005], [1.306, 10.0, 10.361], [4.71, 3.408, 1.961], [4.889, 8.558, 4.306], [6.899, 8.622, 7.518], [7.222, 0.559, 2.009], [0.868, 0.314, 2.266], [8.032, 3.079, 9.331], [3.94, 9.462, 9.585], [2.229, 8.332, 2.233], [8.23, 7.533, 5.452], [9.016, 1.125, 3.672], [10.361, 6.793, 4.133], [4.146, 3.952, 4.555], [5.333, 0.396, 7.999], [4.686, 9.518, 1.958], [9.732, 4.054, 3.834], [6.861, 4.993, 7.739], [0.179, 1.445, 5.965], [6.441, 9.5, 10.043], [9.044, 0.68, 0.45], [4.892, 6.004, 3.074], [6.617, 2.386, 6.622], [4.026, 2.208, 6.224], [0.304, 1.745, 9.11], [9.191, 5.795, 9.53], [5.172, 1.515, 0.597], [2.309, 2.399, 1.021], [3.893, 4.839, 7.224], [1.621, 4.795, 5.254], [7.351, 8.985, 3.816], [1.633, 7.998, 6.149], [9.74, 8.973, 7.401], [1.303, 2.397, 3.913], [10.146, 9.273, 4.673], [5.729, 6.582, 5.809], [8.689, 8.405, 9.938], [2.343, 0.324, 7.746], [4.202, 7.01, 0.867], [1.88, 7.801, 8.597], [9.617, 8.8, 2.077], [5.14, 6.995, 8.709], [4.478, 8.756, 6.766], [6.594, 4.115, 5.031], [10.331, 6.313, 7.272], [7.528, 5.937, 3.586], [1.704, 3.135, 6.982], [2.902, 7.082, 4.22], [1.693, 4.938, 9.3], [7.435, 7.876, 1.627], [2.133, 4.803, 2.649], [8.193, 0.519, 8.246], [3.457, 2.467, 8.998], [0.629, 7.295, 0.416]], "Ta": [[3.166, 8.666, 5.39], [8.679, 7.587, 3.209], [0.548, 0.441, 4.11], [4.0, 7.877, 2.471], [10.129, 7.728, 6.098], [6.485, 8.474, 5.544], [0.227, 3.408, 5.369], [0.679, 6.465, 9.161]]}}, "structure_relaxed_by_dft": {"cubic_cell_side_angstrom": 10.4, "positions_angstrom": {"Al": [[8.465, 4.646, 2.743], [3.13, 4.199, 8.72], [5.33, 8.902, 8.517], [7.899, 9.506, 0.849], [8.95, 1.661, 9.358], [6.822, 0.821, 7.226], [1.067, 1.551, 7.539], [5.029, 10.184, 0.41], [3.973, 2.815, 0.381], [5.438, 2.693, 5.186], [7.492, 3.874, 6.53], [6.052, 2.157, 2.089], [5.351, 5.888, 7.382], [2.291, 9.415, 9.038], [3.891, 1.309, 7.741], [5.165, 6.061, 10.245], [1.525, 6.001, 3.925], [0.862, 1.276, 0.524], [3.905, 4.571, 2.934], [7.797, 4.76, 9.266], [8.359, 9.15, 8.431], [3.075, 3.806, 5.976], [1.314, 3.21, 2.299], [7.314, 0.415, 3.874], [8.783, 1.727, 1.952], [8.338, 6.821, 0.43], [6.016, 5.613, 4.357], [0.835, 8.871, 1.306]], "O": [[9.149, 6.024, 1.845], [5.971, 1.672, 3.84], [6.877, 5.711, 0.063], [10.278, 2.619, 1.457], [2.347, 10.211, 4.733], [6.924, 0.006, 5.658], [7.638, 3.165, 2.105], [9.204, 3.774, 6.484], [4.313, 4.521, 10.021], [1.306, 10.003, 10.361], [4.715, 3.407, 1.969], [4.894, 8.566, 4.312], [6.906, 8.633, 7.524], [7.232, 0.558, 2.018], [0.86, 0.301, 2.263], [8.044, 3.088, 9.329], [3.945, 9.467, 9.592], [2.22, 8.344, 2.25], [8.221, 7.523, 5.464], [9.022, 1.136, 3.679], [10.366, 6.793, 4.131], [4.153, 3.964, 4.562], [5.342, 0.394, 7.998], [4.69, 9.529, 1.965], [9.763, 4.072, 3.809], [6.868, 5.003, 7.737], [0.188, 1.432, 5.963], [6.449, 9.497, 10.051], [9.049, 0.68, 0.449], [4.902, 6.009, 3.067], [6.612, 2.395, 6.628], [4.03, 2.214, 6.229], [0.306, 1.738, 9.112], [9.183, 5.809, 9.54], [5.181, 1.515, 0.599], [2.312, 2.401, 1.023], [3.896, 4.844, 7.236], [1.632, 4.799, 5.257], [7.349, 8.99, 3.827], [1.623, 7.991, 6.125], [9.745, 8.97, 7.408], [1.299, 2.391, 3.906], [10.115, 9.258, 4.658], [5.723, 6.585, 5.808], [8.697, 8.401, 9.944], [2.351, 0.322, 7.75], [4.189, 7.024, 0.86], [1.869, 7.805, 8.589], [9.595, 8.822, 2.049], [5.147, 7.002, 8.714], [4.488, 8.757, 6.775], [6.599, 4.124, 5.029], [10.331, 6.299, 7.277], [7.539, 5.948, 3.584], [1.704, 3.123, 6.971], [2.92, 7.075, 4.222], [1.682, 4.93, 9.296], [7.427, 7.879, 1.637], [2.136, 4.807, 2.655], [8.2, 0.521, 8.247], [3.47, 2.468, 9.003], [0.639, 7.305, 0.43]], "Ta": [[3.17, 8.665, 5.397], [8.688, 7.599, 3.213], [0.545, 0.43, 4.117], [4.0, 7.885, 2.471], [10.121, 7.717, 6.105], [6.484, 8.48, 5.56], [0.242, 3.402, 5.362], [0.673, 6.468, 9.176]]}}, "run_times": ["melt and quench on the learned potential PET-MAD-S 1.6 (with VASP's single points, to correct its pressure), 6 runs (98 to 103 atoms): 3,354 to 8,320 s each on 4 vCPUs (AMD EPYC, Intel Xeon).", "r²SCAN+rVV10 relaxation in VASP, 6 runs (98 to 103 atoms): 235 to 746 s each on 16 vCPUs (AMD EPYC, Intel Xeon).", "r²SCAN response to a field in VASP, 4 runs (98 atoms): 525 to 1,123 s each on 16 vCPUs (AMD EPYC, Intel Xeon).", "r²SCAN+rVV10 force constants in VASP, 4 runs (98 atoms): 382 to 597 s each on 16 vCPUs (AMD EPYC, Intel Xeon).", "r²SCAN+rVV10 elastic constants in VASP, 6 runs (98 to 103 atoms): 382 to 869 s each on 16 vCPUs (AMD EPYC, Intel Xeon).", "HSE06 levels in VASP, 4 runs (98 atoms): 122 to 173 s each on 16 vCPUs (AMD EPYC, Intel Xeon).", "r²SCAN optical spectrum in VASP, 4 runs (98 atoms): 388 to 947 s each on 16 vCPUs (AMD EPYC, Intel Xeon)."]}